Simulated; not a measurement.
{"formula": "LiGaP2Se6", "space_group": "P-31c", "property": "relaxed structure and formation energy", "method": {"name": "r²SCAN+rVV10", "program": "dft", "known_error": "On layered crystals in our tests, it missed measured formation enthalpies by 0.08 eV per atom and volumes by 1.9% on average. Its competing phases and elements may have used any of our builds. Put on one zero, their energies agreed within 0.13 meV per atom in nine of ten, but about one magnetic run in fifty ended in another state."}, "notes": ["A learned potential took the relaxation's first steps, and DFT finished it. No distortion of lower symmetry was looked for, except any that an order of spins or orbitals brings, so the crystal may be unstable against one.", "The hull is built from a list of measured and predicted phases of these elements, in the same method. Most of those were relaxed by a learned potential and then loosely by DFT, which in a few left the potential's cell as it was.", "Through its 6 Se, Li shares edges with 3 Ga, and corners with 6 P. Through its 6 Se, Ga shares edges with 3 Li, and corners with 6 P. Through its 3 Se, P shares corners with 3 Li and 3 Ga.", "Our list of phases has no other structure of this formula, so none was compared.", "The gap in r²SCAN+rVV10 is typically 20 to 30% too narrow, by our tests."], "values": {"formation_energy_eV_per_atom": -0.491, "energy_above_hull_meV_per_atom": 0, "cohesive_energy_eV_per_atom": 3.29, "band_gap_eV": 1.31, "gap_is_direct": false, "least_direct_gap_eV": 1.51, "density_g_per_cm3": 4.42, "volume_Å3_per_atom": 23.02, "magnetic_order": "none", "dimensions_of_bonding": 2, "is_polar": false, "nearest_neighbours_Å": {"P–Se": 2.2, "Ga–Se": 2.62, "Li–Se": 2.76}, "neighbours": {"Li": "6 Se at 2.76 Å [LiSe₆ octahedron, angles 86 to 95°]", "Ga": "6 Se at 2.62 Å [GaSe₆ octahedron, angles 83 to 98°]", "P": "3 Se at 2.20 Å and 1 P at 2.22 Å", "Se": "1 P at 2.20 Å, 1 Ga at 2.62 Å and 1 Li at 2.76 Å"}, "shortest_distances_of_other_pairs_Å": {"Li–Ga": 3.64}, "lowest_mixture_of_other_formulas": [{"formula": "GaPSe4", "space_group": "P2_1/c", "share_of_atoms": 0.6, "formation_energy_eV_per_atom": -0.347, "structure_is_by_analogy": true}, {"formula": "Li4P2Se6", "space_group": "P-3m1", "share_of_atoms": 0.3, "formation_energy_eV_per_atom": -0.858, "structure_is_by_analogy": true}, {"formula": "PSe", "space_group": "P2_1/c", "share_of_atoms": 0.1, "formation_energy_eV_per_atom": -0.082, "structure_is_from": "the Materials Project"}], "energy_above_that_mixture_meV_per_atom": -17}, "structure": {"cell": {"a": 6.303, "c": 13.377}, "sites": [["Li", "2c", "1/3", "2/3", 0.25], ["Ga", "2a", 0, 0, 0.25], ["P", "4f", "1/3", "2/3", 0.6672], ["Se", "12i", 0.0068, 0.3221, 0.6239]], "relaxed_in": "r²SCAN+rVV10", "before_relaxation": {"source": "a guess, made by putting other elements into another crystal's structure, and relaxing or resizing it with learned potentials", "space_group": "P-31c", "cell": {"a": 6.326, "c": 14.209}, "sites": [["Li", "2c", "1/3", "2/3", 0.25], ["Ga", "2a", 0, 0, 0.25], ["P", "4f", "1/3", "2/3", 0.6721], ["Se", "12i", 0.0095, 0.3214, 0.631]]}}, "notes_on_the_results": {"notes": ["The strongest bonds, judged by their lengths, form layers, and the shortest contact between those is Se–Se at 3.88 Å.", "The formation energy is relative to bcc Li, α-Ga, black P (measured enthalpies usually start from red P or else from white P, which lies higher) and trigonal Se.", "No moments survive from a start with parallel spins.", "The band gap is indirect, from a point near k = (0.67, −0.33, 0.22) to Γ. The least direct gap lies at Γ. Here k is in the reciprocal axes of the conventional cell."]}, "run_times": {"relaxation_and_ground_state": ["The learned potential PET-MAD, first guess at the structure, which DFT may not use (20 atoms): 12 s on 4 vCPUs (AMD EPYC).", "r²SCAN+rVV10 single point (20 atoms, 32 k-points, spin-polarised): 30 s on 4 vCPUs (Intel Xeon).", "r²SCAN+rVV10 relaxation, 2 runs (20 atoms): 6 s (108 k-points, 2 steps) and 7 s (32 k-points, 8 steps) on 16 vCPUs (AMD EPYC).", "r²SCAN+rVV10 single point with band energies, 2 runs (20 atoms, 32 k-points): 14 s (bands at 14 k-points) and 20 s (bands at 39 k-points) on 16 vCPUs (Intel Xeon).", "Together these used 15 vCPU-minutes."]}}